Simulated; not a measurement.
{"formula": "Sr3MgIr2O9", "space_group": "P-3m1", "property": "Bader charges", "method": {"name": "r²SCAN, with Bader's analysis of the density", "program": "our DFT code", "known_error": "In our tests on over 100 crystals, our DFT code's and VASP's mean charges of an element differed by 0.01 e in the median, and by about 0.3 e at most, in perchlorates, where our DFT code's match a calculation with all the electrons."}, "notes": ["Sites are numbered by element in the order of the structure's list, and are given only where an element's atoms differ by 0.05 e or more.", "A Bader charge is not an oxidation state: in a salt it's usually smaller, and in an alloy it also counts how the atoms share the space.", "Our own script averages the atoms' charges, and gives any maximum of the density on a bond between two like atoms of a non-metal or metalloid to those atoms.", "Electrons between the atoms, as in an electride, count as an atom's unless the density has a maximum there.", "The values leave out spin–orbit coupling.", "The remaining notes are on the crystal's structure and ground state.", "Without a U, r²SCAN can turn an insulating oxide or halide with moments into a metal.", "The magnetic orders were compared without spin–orbit coupling, which is strong on Ir, and can change which is lowest.", "r²SCAN can give a metal moments that are too large, or that the real one lacks, and can choose the wrong order."], "caution": "The crystal's structure or ground state is in some doubt; see the notes after the results.", "values": {"mean_charges_e": {"Sr": 1.64, "Mg": 1.77, "Ir": 2.05, "O": -1.2}, "charges_of_unlike_sites_e": {"O1": -1.15, "O2": -1.23}, "mean_basin_volumes_Å3": {"Sr": 15.9, "Mg": 4.3, "Ir": 10.7, "O": 12.3}}, "structure": {"cell": {"a": 5.58, "c": 6.843}, "sites": [["Sr", "1a", 0, 0, 0], ["Sr", "2d", "1/3", "2/3", 0.3445], ["Mg", "1b", 0, 0, 0.5], ["Ir", "2d", "1/3", "2/3", 0.8324], ["O", "3e", 0.5, 0, 0], ["O", "6i", 0.1708, 0.8292, 0.6721]], "relaxed_in": "r²SCAN", "starting_structure": "a calculated one from the Alexandria database"}, "ground_state": {"method": "r²SCAN", "program": "our DFT code", "energy_above_hull_meV_per_atom": 11, "magnetic_order": "antiferromagnetic"}, "notes_on_the_results": {"notes": ["The remaining notes are on the crystal's structure and ground state.", "The Ir ions lie on a symmetry axis and, by a rough count from the net moment, may have their d level partly filled, and no run started from a Jahn–Teller distortion that alternates from ion to ion. So r²SCAN could have missed a gap that needs such a distortion, or an order of the orbitals or charges.", "Spin–orbit coupling takes the ground state's density of states at the Fermi level from 0.16 to 0.20 per eV per atom.", "By the formula's charges, its Ir has four 5d electrons, and in an octahedron spin–orbit coupling usually leaves such an ion with no moment (J = 0). So the real crystal may well have no moments on Ir, and no order of them. In our tests K₂OsBr₆ and Ba₂YIrO₆ kept their moments even with the coupling, though both are really non-magnetic (Warzanowski et al., doi:10.1103/PhysRevB.108.125120, 2023; and Hammerath et al., arXiv:1707.06027, 2017)."]}, "run_times": {"this_property": ["Our DFT code, r²SCAN single point with Bader charges (30 atoms, 243 k-points, spin-polarised): 26 s on 16 vCPUs (AMD EPYC)."]}}